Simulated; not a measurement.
{"formula": "MgCu5Zn2", "space_group": "Immm", "property": "orbital make-up of the electronic states", "method": {"name": "r²SCAN, with Löwdin's projections of the states", "program": "our DFT code", "known_error": "In our tests on 61 crystals, our DFT code and VASP agreed within 0.05 eV on a centre and 1 point on a share nine times in ten, but another choice of orbitals often changes a share by 10 to 60% of itself, and typically moves a centre by 0.1 eV, or by 0.3 for an early metal's d and 0.7 for a metal's p."}, "notes": ["Our DFT code projects the states on free atoms' orbitals, made orthogonal by Löwdin's method, and our own script averages over energy, so counts and shares are approximate.", "A shell's centre is the mean energy of the middle 80% of its filled states, over all its element's atoms, and its marks are the means around their 10% and 90% points. Its count includes its share of the bonds, so a formally empty shell has one too.", "In our tests against measurement (in arXiv:1505.05245 and arXiv:2007.11150), r²SCAN put the d states of Zn and Cd 1.6 to 3.2 eV too high.", "Energies are from the Fermi level, and states are counted down to −12 eV, or −17 for Zn 3d. A shell may have gaps between its marks, so its centre is a mean and needn't be a level. Weight in a distant band can pull a mark far out, and the centre too.", "Densities of states are of both spins, and are converged to about 5%, except beside narrow peaks and in dips. Those at the Fermi level are averaged over about 0.1 eV, so beside a steep edge they take in its tail."], "caution": "Some of these results are doubtful; see the notes after them.", "structure": {"cell": {"a": 2.666, "b": 7.878, "c": 9.882}, "sites": [["Mg", "2a", 0, 0, 0], ["Cu", "2d", 0.5, 0, 0.5], ["Cu", "8l", 0, 0.2287, 0.3717], ["Zn", "4j", 0.5, 0, 0.2511]], "relaxed_in": "r²SCAN", "starting_structure": "a calculated one from the Alexandria database"}, "values": {"filled_shells": {"Cu 3d": {"electrons_per_atom": 9.8, "centre_eV": -3.08, "lower_mark_eV": -4.3, "upper_mark_eV": -2.1}, "Zn 3d": {"electrons_per_atom": 10.0, "centre_eV": -7.72, "lower_mark_eV": -8.0, "upper_mark_eV": -7.2}}, "states_at_the_fermi_level_per_eV_per_atom": 0.29, "mean_states_per_eV_per_atom_in_ranges_from_the_fermi_level": {"−1.5 to 0 eV": 0.34, "−0.3 to 0 eV": 0.31, "0 to 0.3 eV": 0.27, "0 to 1.5 eV": 0.24}, "shares_at_the_fermi_level_percent": {"Cu 3d": 19, "Zn 3d": 1, "the rest": 80}, "states_at_the_fermi_level_per_eV_per_atom_of_its_element": {"Cu 3d": 0.09, "Zn 3d": 0.007}}, "ground_state": {"method": "r²SCAN", "program": "our DFT code", "energy_above_hull_meV_per_atom": 90, "magnetic_order": "none"}, "notes_on_the_results": {"notes": ["Within 1.5 eV of the Fermi level the density of states, per eV and atom and averaged over about 0.1 eV, is highest (0.47) at the lower end of that range. Within 1.5 eV of the Fermi level it is lowest (0.21) at +1.00 eV.", "The rest of the states lies in shells that aren't named, such as most elements' outer s, or in no orbital, as between the atoms. At the Fermi level it is so large that the named shells are a poor description. Most metals' empty p shells aren't projected on, so their neighbours' counts and shares take in part of that weight."]}, "run_times": {"this_property": ["Our DFT code, r²SCAN single point with density of states (8 atoms, 14×14×14 k-mesh, 26×26×26 k-mesh for the density of states): 84 s on 16 vCPUs (AMD EPYC)."]}}